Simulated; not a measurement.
{"formula": "Mo3Se4", "space_group": "R-3", "property": "surface energy and work function", "of": {"face": "(1 0 -1 1)", "termination": "Se, with Se at 0.65 Å and Mo at 0.75 Å beneath it as cut"}, "method": {"name": "r²SCAN on a slab", "program": "dft", "known_error": "In our r²SCAN tests, work functions were 0.2 eV too low on average and up to 0.7 (37 faces of 16 crystals), and five elements' mean surface energies within 21% of measurement; compounds' are untested."}, "notes": ["The surface stress is rough: in our test on one face of a metal, it went from 0.8 to 1.9 N/m with the mesh and the thickness.", "The cut breaks 4.4 Mo–Se (2.68 Å) bonds per nm², for the two new faces together.", "The slab is bare and stoichiometric. A learned potential (PET-OMat) chose its cut and starting positions, from which r²SCAN relaxed it. A reconstruction may have been missed, and no other thickness was tried."], "caution": "Some of these results are doubtful; see the notes after them.", "values": {"surface_energy_J_per_m2": 0.31, "work_function_eV": 5.3, "tensile_surface_stress_averaged_over_directions_N_per_m": 0.1, "outer_atoms_move_out_from_slab_middle_A": {"Se": 0.0}}, "structure": {"cell": {"a": 9.731, "c": 11.362}, "sites": [["Mo", "18f", 0.0148, 0.164, 0.3993], ["Se", "6c", 0, 0, 0.2208], ["Se", "18f", 0.0118, 0.3751, 0.25]], "relaxed_in": "r²SCAN", "starting_structure": "a measured one from the Crystallography Open Database", "slab": {"atoms": 28, "thickness_A": 13.5, "surface_cell": {"a": 6.78, "b": 6.78, "gamma": 91.8}}}, "ground_state": {"method": "r²SCAN", "program": "dft", "energy_above_hull_meV_per_atom": 38, "magnetic_order": "none"}, "notes_on_the_results": {"notes": ["The atoms of so soft a crystal can stay where the learned potential left them, with forces under the limit, so the outer atoms' moves are unsure.", "The remaining notes are on the crystal's structure and ground state.", "Its volume ends 5% larger than in the measured structure from which it began, which is beyond the usual error."]}, "run_times": {"this_property": ["The learned potential PET-OMat, first guess at the structure, which DFT may not use (14 atoms): 11 s on 4 vCPUs (AMD EPYC).", "The learned potential PET-OMat, screening and relaxations of candidate slabs, 3 runs (at most 112 atoms): from 91 s (1 face) to 5.9 min (15 faces) on 16 vCPUs (AMD EPYC), summing to 9.7 min.", "r²SCAN relaxation in a fixed cell, 3 runs (cell with vacuum): from 77 s (28 atoms, 36 k-points, 8 steps) to 2.2 min (42 atoms, 24 k-points, 8 steps) on 16 vCPUs (AMD EPYC), summing to 5.2 min.", "r²SCAN single point, 6 runs: from 40 s (14 atoms, 672 k-points) to 87 s (42 atoms, 48 k-points, cell with vacuum) on 16 vCPUs (AMD EPYC), summing to 5.7 min.", "Together these used 5.5 vCPU-hours.", "These runs were for 3 cuts of its faces together."]}}